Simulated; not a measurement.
{"formula": "Fr3Hg2F9", "space_group": "P-3m1", "property": "refractive index and optical absorption", "method": {"name": "r²SCAN by independent particles, moved to HSE06's gap, without excitons, local fields, phonons or spin–orbit coupling", "program": "dft", "known_error": "We have no test on magnets, and in our tests on 54 other crystals with direct gaps over 1.2 eV, it missed the refractive index measured below the gap by 3% on average."}, "notes": ["The onsets share the error of HSE06's gap. We have no test on such magnets, and in our tests on 44 magnetic insulators of 3d metals HSE06 missed the measured gap by 0.7 eV on average.", "The remaining notes are on the crystal's structure and ground state.", "Nearly all the compounds of Fr from which the hull is built are copies of like elements' compounds, so a missing competing phase is likelier than usual.", "r²SCAN can choose the wrong magnetic order, or give one to a crystal that really has none."], "caution": "Some of these results are doubtful; see the notes after them.", "structure": {"cell": {"a": 6.481, "c": 8.183}, "sites": [["Fr", "1a", 0, 0, 0], ["Fr", "2d", "1/3", "2/3", 0.3649], ["Hg", "2d", "1/3", "2/3", 0.8504], ["F", "3e", 0.5, 0, 0], ["F", "6i", 0.1779, 0.8221, 0.7025]], "relaxed_in": "r²SCAN", "starting_structure": "a guess, made by putting other elements into another crystal's structure, with its cell estimated from like compounds, by learned potentials and a fit to DFT's volumes"}, "values": {"refractive_index_at_long_wavelengths": 3.6, "electronic_permittivity": 13.0, "refractive_index_at_589_nm": 0.61, "refractive_index_at_589_nm_by_polarisation": {"across c": 0.53, "along c": 0.74}, "birefringence_at_long_wavelengths": 1.191, "birefringence_at_589_nm": 0.125, "abbe_number": null, "onset_of_direct_absorption_at_1_per_μm_eV": 0.47, "onset_above_band_gap_eV": 0.0, "onset_of_direct_absorption_at_10_per_μm_eV": 0.7, "direct_absorption_at_589_nm_per_μm": 17, "efficiency_of_an_ideal_solar_cell_0.5_μm_thick_by_direct_absorption_percent": 12.5}, "ground_state": {"method": "r²SCAN", "program": "dft", "energy_above_hull_meV_per_atom": 32, "magnetic_order": "antiferromagnetic"}, "notes_on_the_results": {"notes": ["Every transition is moved up by 0.27 eV, which makes the least direct gap 0.47 eV, as in HSE06. That is also its band gap.", "The transition across r²SCAN's least direct gap is weak: its Kane energy 2|p|²/m is 0.11 eV, as a mean over polarisations (0.14 across c and 0.05 along c). No transition at that point up to 3.0 eV higher has a mean Kane energy of 1 eV.", "Some polarisation reaches 1 per μm at 0.47 eV, and at 0.67 eV all of them do, a spread of 0.20 eV. By axis, it is first reached at 0.47 eV across c and 0.48 eV along c.", "Up to 7 eV, the mean ε₂, smoothed by 0.1 eV, has peaks of 22 at 0.8 eV and 0.75 at 3.9 eV.", "Light of 589 nm lies above the direct gap, so the index there is the real part of a complex one, which we haven't tested and which can change fast with the wavelength. The mean index rises by 0.3554 from 656 to 486 nm, for an Abbe number of -1.2, which doesn't count, since the crystal absorbs at or near those wavelengths.", "Sunlight (AM1.5G) offers 66.8 mA/cm² above the band gap of 0.47 eV, of which a film 500 nm thick on a mirror, with no reflection at its front, absorbs 64.3. With only the radiative loss of a perfect absorber with that gap, a film's efficiency would be 12.5%. That is as uncertain as the absorption near the edge.", "The shift exceeds the gap that it corrects, so the strength of the absorption near the edge is uncertain. Where that absorption is strong, the index is uncertain too, even at long wavelengths. In a magnet one shift for all transitions is crude, and those within an ion's own shell, which colour many such crystals, are missing. Its magnetic order, with its orbitals, has less symmetry than the given structure, and so adds to any difference between polarisations. Domains, or warmth, would average that part out. If p, d or f levels of Hg form a band edge, spin–orbit coupling mixes them, which can brighten a weak or forbidden transition, though not one that parity forbids, and can shrink the spread between polarisations.", "The order of its spins splits polarisations that the given structure makes alike, so the spread of the onsets is unsure, and the birefringence may owe something to that order.", "The remaining notes are on the crystal's structure and ground state.", "In its magnetic order, a distortion strains the crystal by up to 1.2% and shifts atoms by up to 0.02 Å, which is averaged out in the structure that is given.", "The ground state's band edges weren't searched for again with spin–orbit coupling, so its gap with that may be too wide.", "In r²SCAN, a gap as narrow as this crystal's is often half the real one, or less."]}, "run_times": {"this_property": ["HSE06 single point with band energies, 2 runs (28 atoms, 8 k-points, spin-polarised): 57 s (bands at 2 k-points) and 2.0 min (bands at 5 k-points) on 32 vCPUs (Intel Xeon).", "r²SCAN single point with independent-particle optics, 2 runs (28 atoms, 192 k-points, spin-polarised): 2.7 min (1 k-point for the optics, 34 empty bands) and 2.1 h (113 empty bands, k·p interpolation between the k-points) on 16 vCPUs (Intel Xeon).", "Together these used 37 vCPU-hours."]}}